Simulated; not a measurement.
{"formula": "NbCrGe", "space_group": "P-62m", "property": "phonon-limited electrical resistivity", "method": {"name": "An attempt at harmonic phonons and their coupling to each spin's electrons by linear response in PBEsol, without spin–orbit coupling", "program": "dft", "known_error": "It leaves out magnons and disorder of the spins, and in our tests it gave 0.24 to 0.79 times the measured resistivities of seven magnets that are ordered at 300 K, and Fe's current a polarisation of 21%, against 77% measured in a film (arXiv:2412.20531)."}, "notes": ["It's in PBEsol since we don't run r²SCAN's linear response on magnets.", "The remaining notes are on the crystal's structure and ground state.", "r²SCAN puts the magnetic metals Cr, Fe and Co too low in energy beside many of their compounds, so one that has been made can seem unstable, most of all where that element is among its competing phases.", "r²SCAN can give a metal moments that are too large, or that the real one lacks, and can choose the wrong order.", "r²SCAN's large moments on Cr made several metals' volumes over 5% too large in our tests."], "caution": "The crystal's structure or ground state is in some doubt; see the notes after the results.", "structure": {"cell": {"a": 6.617, "c": 3.686}, "sites": [["Nb", "3f", 0.4159, 0, 0], ["Cr", "3g", 0.7512, 0, 0.5], ["Ge", "1a", 0, 0, 0], ["Ge", "2d", "1/3", "2/3", 0.5]], "relaxed_in": "r²SCAN", "starting_structure": "a calculated one from the Materials Project"}, "values": {"resistivity_300K_microohm_cm": null}, "ground_state": {"method": "r²SCAN", "program": "dft", "energy_above_hull_meV_per_atom": 13, "magnetic_order": "ferromagnetic"}, "notes_on_the_results": {"notes": ["No value is given. PBEsol loses its moments, so the response would be of another state than the ground state's. Either state may be the real one.", "The remaining notes are on the crystal's structure and ground state.", "Learned potentials relaxed some other structures of this formula and put them higher, and DFT didn't calculate them, so one may still be lower."]}, "run_times": {"this_property": ["PBEsol single point, 3 runs (9 atoms): from 9 s (96 k-points, spin-polarised) to 29 s (960 k-points, spin-polarised) on 4 vCPUs (AMD EPYC), summing to 54 s.", "PBEsol relaxation (9 atoms, 360 k-points, spin-polarised, 10 steps): 21 s on 16 vCPUs (AMD EPYC).", "PBEsol relaxation (9 atoms, 396 k-points, 2 steps): 11 s on 4 vCPUs (AMD EPYC).", "Together these used 9.9 vCPU-minutes."]}}